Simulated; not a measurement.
{"formula": "RbFeF4", "space_group": "Pbcm", "property": "dielectric response", "method": {"name": "r²SCAN+U (U = 2.5 eV on Fe) finite displacements for the vibrations and the Born charges, by forces and Berry phases, and HSE06 perturbation theory for the electronic permittivity, at 0 K, in its magnetic order", "program": "dft", "known_error": "In our tests of this method on magnetic insulators in which HSE06 gave a value, most of them with a U, the electronic permittivity was typically 5% from the measured one (12 crystals, whose mean errors reached 10%), and the static one typically 7% (15, many measured at room temperature, whose mean errors reached 21%)."}, "notes": ["Perturbation theory here doesn't take r²SCAN with spin, so the electronic permittivity is HSE06's, on the same structure.", "The indices and the reflectance, at normal incidence, hold well below the gap and above the vibrations, and the polarisability is by Clausius and Mossotti's relation. A single permittivity is a mean over directions, and the single index and the reflectance follow from the mean electronic permittivity. The principal indices are listed lowest first, and the birefringence is their spread.", "Tensors have x along a and y in the plane of a and b, and a Born tensor is that of the atom at its site's listed position, with a row for each direction of the field. An element's sites are numbered in the structure's order.", "The listed frequencies are harmonic, at Γ and transverse, with each degenerate set given once. Stability away from Γ wasn't calculated.", "The remaining notes are on the crystal's structure and ground state.", "In our tests on five chlorides and bromides, the gap in r²SCAN with a U was up to 1.5 eV too narrow. We have tested no fluoride, whose gap may be several eV too narrow.", "r²SCAN+U can choose the wrong magnetic order, or give one to a crystal that really has none."], "caution": "Some of these results are doubtful; see the notes after them.", "structure": {"cell": {"a": 6.206, "b": 7.67, "c": 7.715}, "sites": [["Rb", "4d", 0.4864, 0.2053, 0.25], ["Fe", "4a", 0, 0, 0], ["F", "4c", 0.0875, 0.25, 0], ["F", "4d", 0.069, 0.514, 0.25], ["F", "8e", 0.2873, 0.5568, 0.5463]], "relaxed_in": "r²SCAN+U (U = 2.5 eV on Fe)", "starting_structure": "a measured one from the Crystallography Open Database"}, "values": {"static_permittivity": 8.4, "electronic_permittivity": 2.31, "ionic_permittivity": 6.09, "refractive_index": 1.52, "principal_refractive_indices": [1.515, 1.521, 1.523], "birefringence": 0.008, "reflectance_below_the_gap": 0.043, "electronic_polarisability_Å3_per_formula_unit": 6.66, "static_permittivity_tensor": [[7.5, 0, 0], [0, 9.59, 0], [0, 0, 8.1]], "electronic_permittivity_tensor": [[2.32, 0, 0], [0, 2.3, 0], [0, 0, 2.31]], "born_charges_e": [{"site": "Rb", "mean": 1.29, "tensor": [[1.39, 0.17, 0], [0.08, 1.22, 0], [0, 0, 1.26]]}, {"site": "Fe", "mean": 3.46, "tensor": [[3.25, -0.07, 0.11], [0.12, 3.54, -0.01], [-0.07, 0.02, 3.58]]}, {"site": "F1", "mean": -1.22, "tensor": [[-0.74, 0, 0], [0, -2.23, 0.01], [0, 0, -0.71]]}, {"site": "F2", "mean": -1.23, "tensor": [[-0.69, -0.01, 0], [0.01, -0.68, 0], [0, 0, -2.3]]}, {"site": "F3", "mean": -1.15, "tensor": [[-1.6, -0.18, -0.19], [-0.23, -0.92, -0.01], [-0.21, -0.01, -0.92]]}], "infrared_active_frequencies_cm-1": [42, 72, 81, 89, 96, 101, 110, 131, 145, 152, 157, 173, 187, 191, 193, 197, 204, 208, 230, 259, 276, 354, 375, 379, 430, 435, 456, 542, 556, 564], "permittivity_that_each_adds": [0.64, 0.92, 0.22, 0.02, 0.02, 0.03, 0.47, 0.16, 0.01, 0.11, 0.01, 0.04, 0.0, 0.0, 0.05, 1.33, 1.15, 0.01, 0.0, 0.01, 0.01, 0.02, 0.05, 0.0, 0.0, 0.26, 0.27, 0.01, 0.01, 0.24], "other_optical_frequencies_cm-1": [9, 45, 60, 64, 77, 77, 96, 102, 109, 113, 121, 133, 139, 145, 166, 175, 178, 184, 185, 189, 198, 199, 248, 258, 278, 280, 281, 284, 345, 395, 423, 430, 433, 453, 520, 549, 553, 559, 580], "highest_polar_longitudinal_frequency_cm-1": 652}, "ground_state": {"method": "r²SCAN+U", "program": "dft", "energy_above_hull_meV_per_atom": 0, "magnetic_order": "antiferromagnetic"}, "notes_on_the_results": {"notes": ["Of the 6.09 that the ions add to the mean permittivity, 1.33 comes from the vibration at 197 cm⁻¹ (kinetic energy 56% F and 44% Fe), 1.15 from that at 204 cm⁻¹ (58% F and 42% Fe) and 0.92 from that at 72 cm⁻¹ (77% Rb and 17% F). The lowest vibration that adds 0.1 or more is at 42 cm⁻¹ (85% Rb), and adds 0.64. The polar vibrations' mean frequency, weighted by what each adds and taken over inverse squares, is 93 cm⁻¹.", "The lowest optical vibration's kinetic energy is 96% F, and the highest one's 100% F.", "The lowest frequency is too near zero to tell whether the crystal would distort, since for such a vibration a real one under 20 cm⁻¹ can't be told from an imaginary one.", "The structure's symmetry forbids piezoelectricity.", "For comparison, the crystal was relaxed again and calculated wholly in PBEsol, with a U of 3.5 eV on Fe. Its volume there is 0.2% larger. Its gap on the k-mesh is then 2.85 eV. That gives a mean electronic permittivity of 2.64 and a static one of 9.81, with the lowest vibration at 30 cm⁻¹. That relaxation, and any run in PBEsol with phonons or Berry phases, count in this record's times, but not in its values."]}, "run_times": {"this_property": ["r²SCAN+U finite-difference Γ-point phonons with their ground state (48 atoms, 18 k-points, spin-polarised): 5.1 min on 16 vCPUs (AMD EPYC).", "r²SCAN+U single point with Berry-phase polarisation, 21 runs (48 atoms, 18 k-points, spin-polarised): 10 to 50 s each on 16 vCPUs, summing to 8.9 min.", "HSE06 single point (48 atoms, 4 k-points, spin-polarised): 31 s on 16 vCPUs (AMD EPYC).", "HSE06 DFPT permittivity and Born charges with their ground state (48 atoms, 4 k-points, further k-points of its own for the field's response, spin-polarised): 15 min on 32 vCPUs (Intel Xeon).", "PBEsol+U single point, 2 runs (48 atoms, spin-polarised): 10 s (18 k-points) and 15 s (75 k-points) on 16 vCPUs (AMD EPYC).", "PBEsol+U relaxation (48 atoms, 18 k-points, spin-polarised, 6 steps): 18 s on 16 vCPUs (AMD EPYC).", "PBEsol+U single point with band energies, 2 runs (48 atoms, 75 k-points, spin-polarised): 16 s (bands at 8 k-points) and 34 s (bands at 37 k-points) on 16 vCPUs (AMD EPYC).", "PBEsol+U DFPT Γ-point phonons, permittivity and Born charges with their ground state (48 atoms, 24 k-points, further k-points of its own for the field's response, spin-polarised): 6.7 min on 16 vCPUs (AMD EPYC).", "Together these used 14 vCPU-hours."]}}